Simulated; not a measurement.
{"formula": "Cs2ZnPdCl6", "space_group": "I4/mmm", "property": "orbital make-up of the electronic states", "method": {"name": "r²SCAN+rVV10, with Löwdin's projections of the states", "program": "our DFT code", "known_error": "In our tests on 61 crystals, our DFT code and VASP agreed within 0.05 eV on a centre and 1 point on a share nine times in ten, but another choice of orbitals often changes a share by 10 to 60% of itself, and typically moves a centre by 0.1 eV, or by 0.3 for an early metal's d and 0.7 for a metal's p."}, "notes": ["Our DFT code projects the states on free atoms' orbitals, made orthogonal by Löwdin's method, and our own script averages over energy, so counts and shares are approximate.", "A shell's centre is the mean energy of the middle 80% of its filled states, over all its element's atoms, and its marks are the means around their 10% and 90% points. Its count includes its share of the bonds, so a formally empty shell has one too.", "In our tests against measurement (in arXiv:1505.05245 and arXiv:2007.11150), r²SCAN put the d states of Zn and Cd 1.6 to 3.2 eV too high.", "Energies are from the valence-band top, and states are counted down to −12 eV, or −17 for Cs 5p, Zn 3d and Cl 3p. A shell may have gaps between its marks, so its centre is a mean and needn't be a level. Weight in a distant band can pull a mark far out, and the centre too.", "The shares of the highest filled and the lowest empty state are means over any states that are degenerate with them. Those within 0.3 eV can differ, since a flatter band nearby can outweigh that state.", "The rest of the states lies in shells that aren't named, such as most elements' outer s, or in no orbital, as between the atoms. Most metals' empty p shells aren't projected on, so their neighbours' counts and shares take in part of that weight.", "The empty d shell of Cs isn't projected on, so the other atoms' shares take in part of that weight.", "These states are calculated without spin–orbit coupling, which would split Cs 5p.", "The remaining notes are on the crystal's structure and ground state.", "In our tests on compounds of Rh, Ir, Pd, Pt or Au with oxygen or a halogen, the gap in r²SCAN+rVV10 was typically 30 to 50% narrower than HSE06's, which may itself be too wide."], "values": {"filled_shells": {"Cs 5p": {"electrons_per_atom": 6.0, "centre_eV": -6.86, "lower_mark_eV": -7.0, "upper_mark_eV": -6.3}, "Zn 3d": {"electrons_per_atom": 10.0, "centre_eV": -6.5, "lower_mark_eV": -6.9, "upper_mark_eV": -5.7}, "Pd 4d": {"electrons_per_atom": 8.8, "centre_eV": -1.67, "lower_mark_eV": -4.3, "upper_mark_eV": -0.3}, "Cl 3p": {"electrons_per_atom": 5.6, "centre_eV": -2.55, "lower_mark_eV": -4.8, "upper_mark_eV": -1.1}}, "shares_within_0.3_eV_of_the_valence_band_top_percent": {"Pd 4d": 67, "Cl 3p": 23, "the rest": 9}, "shares_within_0.3_eV_of_the_conduction_band_bottom_percent": {"Cl 3p": 45, "Pd 4d": 43, "Zn 3d": 1, "the rest": 11}, "shares_of_the_highest_filled_state_percent": {"Pd 4d": 61, "Cl 3p": 25, "Zn 3d": 1, "the rest": 13}, "shares_of_the_lowest_empty_state_percent": {"Cl 3p": 44, "Pd 4d": 38, "Zn 3d": 2, "the rest": 16}}, "structure": {"cell": {"a": 7.127, "c": 10.595}, "sites": [["Cs", "4d", 0, 0.5, 0.25], ["Zn", "2a", 0, 0, 0], ["Pd", "2b", 0, 0, 0.5], ["Cl", "4e", 0, 0, 0.2057], ["Cl", "8h", 0.2691, 0.2691, 0]], "relaxed_in": "r²SCAN+rVV10", "starting_structure": "a calculated one from the Open Quantum Materials Database"}, "ground_state": {"method": "r²SCAN+rVV10", "program": "our DFT code", "energy_above_hull_meV_per_atom": 39, "magnetic_order": "none"}, "notes_on_the_results": {"notes": ["The highest energy at which Cs 5p holds most of the states is −6.62 eV, with no empty range between that and the next filled states."]}, "run_times": {"this_property": ["Our DFT code, r²SCAN+rVV10 single point with density of states (10 atoms, 5×5×5 k-mesh, 11×11×11 k-mesh for the density of states): 9 s on 16 vCPUs (AMD EPYC)."]}}